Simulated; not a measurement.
{"formula": "SiSe2", "space_group": "P2_1/c", "property": "lattice thermal conductivity", "of": {"temperature_K": 300}, "method": {"name": "the phonons' Boltzmann equation with three-phonon, four-phonon and isotope scattering, and wave-like tunnelling between branches, on forces from r²SCAN+rVV10", "program": "The DFT code, phono3py 4.13 and FourPhonon 1.3, with our own scripts for the force constants", "known_error": "In our test of r²SCAN+rVV10 near 300 K on 14 crystals of layers or chains, and none of molecules, it was typically a factor of 1.4 from the measured value, and mostly too high."}, "notes": ["The conductivity is a mean over directions, for the perfect lattice as it is at 0 K, whether or not that survives to this temperature.", "The force constants were fitted to the forces in 118 randomly displaced supercells, with Born charges found by perturbation theory with r²SCAN.", "Across weak bonds the value is the least sure: in three layered crystals, other random supercells moved it by 11 to 24%, and the ratio of the best direction to the worst by up to 37%.", "The strongest bonds set the cubic forces' share, which says little of a loosely held atom.", "The carriers' medians are weighted by the heat that each mode carries, and that of the free path needn't be the product of the other two. These medians follow whichever modes still carry the heat, so more scattering can raise them.", "The carriers' speed along a direction is only its part that way, and the figures that name no direction are of the mean.", "Branches are counted from the lowest at each wavevector.", "The phonons' mesh has 693 wavevectors, and a listed mode's share of the heat is that of all its equivalent wavevectors together. The modes nearest Γ also stand for the longer waves that the mesh misses, so their shares, and those of the lowest frequencies, depend on the mesh.", "Tunnelling between branches is in the conductivity, and is left out of the shares of the heat and of the medians.", "An element's sites are numbered in the order in which the structure lists them.", "Wavevectors q are in the reciprocal axes of the conventional cell.", "The remaining notes are on the crystal's structure and ground state.", "A crystal with this formula and space group has been made, but this one began from another, predicted structure, and needn't have the same arrangement of atoms.", "The gap in r²SCAN+rVV10 is typically 20 to 30% too narrow, by our tests."], "values": {"conductivity_W_per_m_K": 2.5, "conductivity_by_axis_W_per_m_K": {"a": 0.95, "b": 2.5, "c": 4.0}, "principal_conductivities_W_per_m_K": [0.84, 2.5, 4.1], "isotopically_pure_conductivity_W_per_m_K": 2.6, "conductivity_in_100_nm_grains_W_per_m_K": 1.9, "conductivity_by_axis_within_one_100_nm_grain_W_per_m_K": {"a": 0.7, "b": 2.1, "c": 3.0}, "frequency_below_which_heat_is_carried_in_100_nm_grains_cm-1": {"50%": 43, "90%": 160}, "percent_of_heat_by_the_lowest_three_branches_in_100_nm_grains": 56, "lattice_thermal_diffusivity_mm2_per_s": 1.8, "isochoric_heat_capacity_MJ_per_m3_K": 1.38, "heat_carriers": {"median_free_path_nm": 22, "median_speed_km_per_s": 1.5, "median_lifetime_ps": 13, "percent_of_heat_capacity_that_carries_half_the_heat": 2.6}, "heat_carriers_along_the_best_direction": {"median_speed_km_per_s": 1.3, "median_lifetime_ps": 13, "percent_of_heat_capacity_that_carries_half_the_heat": 1.5}, "heat_carriers_along_the_worst_direction": {"median_speed_km_per_s": 1.0, "median_lifetime_ps": 19, "percent_of_heat_capacity_that_carries_half_the_heat": 0.5}, "frequency_below_which_heat_is_carried_cm-1": {"50%": 37, "90%": 142}, "percent_of_heat_by_frequency_cm-1": {"0 to 25": 29, "25 to 50": 36, "50 to 75": 11, "75 to 100": 8, "100 to 125": 3, "125 to 150": 5, "150 to 175": 3, "175 to 200": 0, "200 to 225": 0, "over 225": 5}, "percent_of_heat_by_branch": {"1": 26, "2": 19, "3": 20, "4": 3, "5": 2, "6": 3, "7 to 36": 27}, "modes_that_carry_the_most_heat": [{"branch": 3, "at": "q = (1/9, 0, −1/11)", "equivalent_wavevectors": 2, "frequency_cm-1": 19, "speed_km_per_s": 3.9, "lifetime_ps": 47, "percent_of_heat": 2.0}, {"branch": 3, "at": "q = (0, 0, 1/11)", "equivalent_wavevectors": 2, "frequency_cm-1": 20, "speed_km_per_s": 3.9, "lifetime_ps": 41, "percent_of_heat": 1.6}, {"branch": 3, "at": "q = (0, 1/7, 1/11)", "equivalent_wavevectors": 4, "frequency_cm-1": 27, "speed_km_per_s": 3.6, "lifetime_ps": 22, "percent_of_heat": 1.4}, {"branch": 2, "at": "q = (0, 0, 1/11)", "equivalent_wavevectors": 2, "frequency_cm-1": 12, "speed_km_per_s": 2.4, "lifetime_ps": 79, "percent_of_heat": 1.2}, {"branch": 2, "at": "q = (0, 1/7, 1/11)", "equivalent_wavevectors": 4, "frequency_cm-1": 13, "speed_km_per_s": 1.8, "lifetime_ps": 62, "percent_of_heat": 1.0}, {"branch": 3, "at": "q = (1/9, 0, 1/11)", "equivalent_wavevectors": 2, "frequency_cm-1": 23, "speed_km_per_s": 3.5, "lifetime_ps": 36, "percent_of_heat": 1.0}, {"branch": 3, "at": "q = (0, 1/7, 0)", "equivalent_wavevectors": 2, "frequency_cm-1": 15, "speed_km_per_s": 2.5, "lifetime_ps": 53, "percent_of_heat": 1.0}, {"branch": 3, "at": "q = (1/9, 1/7, −1/11)", "equivalent_wavevectors": 4, "frequency_cm-1": 28, "speed_km_per_s": 3.3, "lifetime_ps": 18, "percent_of_heat": 1.0}], "heat_capacity_weighted_anharmonic_linewidth_percent_of_frequency": 1.0, "cubic_forces_at_classical_thermal_displacements_percent_of_harmonic": 16, "four_phonon_percent_of_heat_carrying_phonons_scattering": 10, "tunnelling_percent_of_conductivity": 3}, "structure": {"cell": {"a": 6.453, "b": 8.231, "c": 6.161, "beta": 102.83}, "sites": [["Si", "4e", 0.1232, 0.1351, 0.1182], ["Se", "4e", 0.236, 0.6093, 0.509], ["Se", "4e", 0.2567, 0.1354, 0.4944]], "relaxed_in": "r²SCAN+rVV10", "starting_structure": "a guess, made by putting other elements into another crystal's structure, and relaxing or resizing it with learned potentials"}, "ground_state": {"method": "r²SCAN+rVV10", "program": "dft", "energy_above_hull_meV_per_atom": 0, "magnetic_order": "none"}, "notes_on_the_results": {"notes": ["The direction of the lowest principal value lies 2° from the normal to b and c.", "The conductivity would be 13% higher without four-phonon scattering, and 4% lower in the relaxation-time approximation.", "Our own correction for the longest sound waves, which phono3py's mesh samples poorly, gives 8% of the conductivity.", "The grains' walls are taken to scatter every phonon. The conductivity in grains includes 0.07 W/(m K) of tunnelling, which was calculated again with the walls' scattering added to the modes' widths. The values by axis within one grain include tunnelling.", "By the fitted force constants, the lowest optical mode at Γ is 54 cm⁻¹, with 90% of its kinetic energy on Se (62% on Se2 and 28% on Se1); and the lowest mode of the waves that double the cell, at q = (1/2, 0, 0), is 17 cm⁻¹, moving the atoms mostly along c, with 85% of its kinetic energy on Se (43% on Se2 and 42% on Se1) and 15% on Si. Under 40 cm⁻¹ the fit can be off by tens of cm⁻¹, and can hide a weak instability. A mode can be low because its atoms are heavy, so these shares needn't show which atom is held most loosely.", "A separate calculation of its harmonic spectrum, by frozen waves, found no imaginary mode at its own wavevectors."]}, "run_times": {"this_property": ["Drawing of randomly displaced supercells: 1 s on 4 vCPUs (AMD EPYC).", "r²SCAN+rVV10 single point, 122 runs: from 6 s (36 atoms, 6 k-points) to 42 s (60 atoms, 12 k-points) on 16 vCPUs, summing to 34 min.", "r²SCAN DFPT permittivity and Born charges with their ground state (12 atoms, 60 k-points, further k-points of its own for the field's response): 44 s on 16 vCPUs (AMD EPYC).", "phono3py and FourPhonon, phonon Boltzmann transport with three-phonon scattering and randomly sampled four-phonon processes, after a fit of force constants to given forces (12 atoms, 693 three-phonon q-points): 7.4 min on 16 vCPUs (AMD EPYC).", "Together these used 11 vCPU-hours."]}}